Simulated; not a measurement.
{"formula": "FrCaBiCl6", "space_group": "P312", "property": "Bader charges", "method": {"name": "r²SCAN+rVV10, with Bader's analysis of the density", "program": "our DFT code", "known_error": "In our tests on over 100 crystals, our DFT code's and VASP's mean charges of an element differed by 0.01 e in the median, and by about 0.3 e at most, in perchlorates, where our DFT code's match a calculation with all the electrons."}, "notes": ["A Bader charge is not an oxidation state: in a salt it's usually smaller, and in an alloy it also counts how the atoms share the space.", "Our own script averages the atoms' charges, and gives any maximum of the density on a bond between two like atoms of a non-metal or metalloid to those atoms.", "The values leave out spin–orbit coupling.", "The remaining notes are on the crystal's structure and ground state.", "Nearly all the compounds of Fr from which the hull is built are copies of like elements' compounds, so a missing competing phase is likelier than usual.", "Without spin–orbit coupling, the gap in r²SCAN+rVV10 of a compound of Pb, Bi or Po can be far wider than the real one, as it is in PbTe and Bi₂Te₃.", "With spin–orbit coupling a gap in r²SCAN+rVV10 is usually too narrow, so it needn't be nearer the real one than the gap without."], "values": {"mean_charges_e": {"Fr": 0.91, "Ca": 1.6, "Bi": 1.77, "Cl": -0.71}, "mean_basin_volumes_Å3": {"Fr": 44.8, "Ca": 13.1, "Bi": 20.4, "Cl": 36.1}}, "structure": {"cell": {"a": 7.124, "c": 7.623}, "sites": [["Fr", "1a", 0, 0, 0], ["Ca", "1d", "1/3", "2/3", 0.5], ["Bi", "1f", "2/3", "1/3", 0.5], ["Cl", "6l", 0.3797, 0.0011, 0.7056]], "relaxed_in": "r²SCAN+rVV10", "starting_structure": "a guess, made by putting other elements into another crystal's structure, with its cell estimated from like compounds, by learned potentials and a fit to DFT's volumes"}, "ground_state": {"method": "r²SCAN+rVV10", "program": "our DFT code", "energy_above_hull_meV_per_atom": 41, "magnetic_order": "none"}, "notes_on_the_results": {"notes": ["The basins leave out 12% of the cell, where the density is under 0.001 electrons per bohr³."]}, "run_times": {"this_property": ["Our DFT code, r²SCAN+rVV10 single point with Bader charges (9 atoms, 150 k-points): 54 s on 4 vCPUs (Intel Xeon)."]}}